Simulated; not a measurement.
{"formula": "Cs3Ce3PuSe8", "space_group": "R-3m", "property": "electric field gradients and quadrupole couplings", "method": {"name": "r²SCAN+rVV10", "program": "dft", "known_error": "In our tests on 74 crystals, none a known magnet or with a U, 83 quadrupole couplings lay typically 10% from the measured ones, but small ones can be far off, and in four salts with nearly degenerate d orbitals Fe's Mössbauer splittings were mostly 1.6 to 3 times too large."}, "notes": ["The gradients are for atoms at rest. Vzz is the tensor's principal value of largest size. A coupling is the size of eQVzz/h, for the isotope's tabulated quadrupole moment Q (Stone, IAEA, INDC(NDS)-0833, 2021). A site's number counts its element's sites in the structure's order.", "Spin–orbit coupling is left out, which can move the gradients at and beside Ce and Pu. In our tests it moved some heavy elements' by next to nothing, and Bi's in Bi₂Se₃ by over half.", "The remaining notes are on the crystal's structure and ground state.", "r²SCAN leaves the 4f electron of trivalent Ce at the Fermi level, which can make an insulator a metal. A partly filled 4f shell has several states in r²SCAN, and a calculation can end in one that is up to 0.1 eV per atom above the lowest.", "A partly filled 5f shell has several states in r²SCAN, and a calculation can end in one that is up to 0.1 eV per atom above the lowest, with another gap and another ranking of the magnetic orders.", "r²SCAN+rVV10 can give a metal moments that are too large, or that the real one lacks, and can choose the wrong order."], "caution": "Some of these results are doubtful; see the notes after them.", "structure": {"cell": {"a": 8.625, "c": 25.171}, "sites": [["Cs", "9d", 0.5, 0, 0.5], ["Ce", "9e", 0.5, 0, 0], ["Pu", "3a", 0, 0, 0], ["Se", "6c", 0, 0, 0.2703], ["Se", "18h", 0.1661, 0.8339, 0.0616]], "relaxed_in": "r²SCAN+rVV10", "starting_structure": "a calculated one from the Alexandria database"}, "values": {"sites": {"Cs": {"Vzz_1e21_V_per_m2": -11.3, "asymmetry": 0.54, "Vzz_axis": "along c", "isotope": "133Cs", "quadrupole_coupling_size_MHz": 0.939, "highest_NQR_line_MHz": 0.195}, "Ce": {"Vzz_1e21_V_per_m2": null}, "Pu": {"Vzz_1e21_V_per_m2": null}, "Se1": {"Vzz_1e21_V_per_m2": 0.77, "asymmetry": 0.15}, "Se2": {"Vzz_1e21_V_per_m2": null}}}, "ground_state": {"method": "r²SCAN+rVV10", "program": "dft", "energy_above_hull_meV_per_atom": 13, "magnetic_order": "ferromagnetic", "kind_of_order_is_decided_in_this_method": false}, "notes_on_the_results": {"notes": ["In 10²¹ V/m², Vzz comes out as +4.9 (asymmetry 0.36) at Ce and −16.0 (asymmetry 0.25) at Pu. That isn't given as a value, since the f shell may be partly filled, and this calculation can't be relied on for which of its orbitals are filled.", "In 10²¹ V/m², Vzz comes out as +1.4 (asymmetry 0.96) at Se2. That isn't given as a value, since it changes much with the k-points.", "At Se1, a coarser mesh of k-points may change the gradient by up to a quarter, or by 0.04 × 10²¹ V/m² where it is small.", "The gradients are those of the magnetic state, whose order, uneven filling of the orbitals or slight distortion can give a site a gradient or an asymmetry that the structure's symmetry forbids. Where it makes a site's atoms differ, the largest is given. Vzz runs from +4.38 to +4.90 at Ce and from −0.68 to +1.40 at Se2. An NQR line leaves out the hyperfine field of that order, which would split it.", "Where the asymmetry is near 1, Vzz's sign and axis say little.", "The remaining notes are on the crystal's structure and ground state.", "The ground state's moments on plutonium are the spins alone, without the orbital moments that spin–orbit coupling brings. The real moments on plutonium, and their order, may be quite different, or they may vanish.", "The magnetic order is undecided, since the lowest states are too close to rank with confidence.", "The ground state's Fermi level lies less than 0.1 eV below a gap of about 0.5 eV, with 1 hole between them for every 15 atoms. r²SCAN puts the filled 5f levels of plutonium too high and the empty ones too low, which can close a gap, and then makes its magnetic order unreliable."]}, "run_times": {"this_property": ["r²SCAN+rVV10 single point with electric field gradients, with its SCF unconverged (15 atoms, 384 k-points, spin-polarised): 17 min on 16 vCPUs (Intel Xeon).", "r²SCAN+rVV10 single point with electric field gradients (15 atoms, 384 k-points, spin-polarised): 46 min on 32 vCPUs (Intel Xeon).", "r²SCAN+rVV10 single point with electric field gradients (15 atoms, 160 k-points, spin-polarised): 28 min on 16 vCPUs (AMD EPYC).", "Together these used 37 vCPU-hours."]}}